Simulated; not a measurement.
{"formula": "Hf3Co8Au", "space_group": "P3m1", "property": "Mössbauer parameters", "of": {"nucleus": "197Au"}, "method": {"name": "r²SCAN", "program": "dft", "known_error": "Those of linear gold(I) were 11 to 38% too small, and those of square-planar gold(III) up to 1.9 mm/s off, most of all where the measured one is near zero. These runs use the DFT code's usual PAW data, as the ground state did."}, "notes": ["The hyperfine field rests on the calculated magnetic order, leaves out its orbital and dipolar parts, which can be as large, and isn't given as a value. It has hardly been tested at this nucleus, and may be several times off.", "Spin–orbit coupling is left out, which can move the gradients at and beside Hf and Au. In our tests it moved some heavy elements' by next to nothing, and Bi's in Bi₂Se₃ by over half.", "The gradients are those of the magnetic state, whose order, uneven filling of the orbitals or slight distortion can give a site a gradient or an asymmetry that the structure's symmetry forbids.", "The line was fitted to shifts from −1.47 to +2.45 mm/s, so one outside that range may be further off.", "The remaining notes are on the crystal's structure and ground state.", "r²SCAN puts the magnetic metals Cr, Fe and Co too low in energy beside many of their compounds, so one that has been made can seem unstable, most of all where that element is among its competing phases.", "r²SCAN can give a metal moments that are too large, or that the real one lacks, and can choose the wrong order."], "values": {"sites": {"Au": {"isomer_shift_mm_per_s": null, "quadrupole_splitting_mm_per_s": 0.0, "Vzz_1e21_V_per_m2": -0.029, "asymmetry": 0, "Vzz_axis": "along c (towards a neighbouring Hf)", "contact_hyperfine_field_T": null}}}, "structure": {"cell": {"a": 4.836, "c": 7.964}, "sites": [["Hf", "1a", 0, 0, 0], ["Hf", "1a", 0, 0, 0.3835], ["Hf", "1b", "1/3", "2/3", 0.5323], ["Co", "1c", "2/3", "1/3", 0.4474], ["Co", "1c", "2/3", "1/3", 0.9548], ["Co", "3d", 0.4971, 0.5029, 0.2025], ["Co", "3d", 0.8319, 0.1681, 0.6976], ["Au", "1b", "1/3", "2/3", 0.8936]], "relaxed_in": "r²SCAN", "starting_structure": "a calculated one from the Alexandria database"}, "ground_state": {"method": "r²SCAN", "program": "dft", "energy_above_hull_meV_per_atom": 35, "magnetic_order": "ferromagnetic"}, "notes_on_the_results": {"notes": ["The parameters are for atoms at rest. Velocities are for the γ ray of 77.3 keV. The splitting has the sign of eQVzz, for the ground level's tabulated quadrupole moment Q of +547 mb (Stone, IAEA, INDC(NDS)-0833, 2021).", "At Au the isomer shift comes out as +3.00 mm/s.", "At Au the calculation gives a contact hyperfine field of +64.2 T, counted as positive along the crystal's net spin moment.", "By Löwdin's projections in the DFT code, Au's d orbitals hold 9.56 electrons, and dxy + dx²−y² − (dxz + dyz)/2 − dz² is 0.00, with z along the axis of Vzz. These counts move charge from anions to cations, so they compare only between sites with like neighbours, and to about 0.03 electron. A positive imbalance makes Vzz more positive, but uneven p orbitals, which aren't counted, often outweigh it.", "The isomer shift is against a source in Pt, from the density at the nucleus by a straight line that is fitted to the measured shifts of 12 sites. It misses those by nearly a fifth of their range, so the shift isn't given as a value."]}, "run_times": {"this_property": ["r²SCAN single point with electric field gradients (12 atoms, 1,352 k-points, spin-polarised): 2.3 min on 16 vCPUs (Intel Xeon).", "r²SCAN single point with electric field gradients on a coarser k-mesh as a check (12 atoms, 700 k-points, spin-polarised): 8.6 min on 4 vCPUs (Intel Xeon).", "r²SCAN single point (12 atoms, 800 k-points, spin-polarised): 2.2 min on 16 vCPUs (AMD EPYC).", "Together these used 1.8 vCPU-hours."]}}